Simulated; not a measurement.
{"formula": "K2TcI2Cl4", "space_group": "C2/m", "property": "magnetocrystalline anisotropy and orbital moments", "method": {"name": "r²SCAN with spin–orbit coupling, in the projected form, by second variation", "program": "dft", "known_error": "On insulators with first-row d³ or high-spin d⁵ ions in our tests, it missed the measured anisotropy by up to 0.35 meV per magnetic atom. On eight of those in the DFT code, second variation missed by up to 0.13 meV, which was half of that crystal's measured value, and gave the wrong sign for one with a tiny anisotropy. r²SCAN has no unique form for spins that can tilt. On 60 random magnets with small cells, in the DFT code but with older PAW data and coarser k-meshes, the spin–orbit part in its multicollinear form, which we trust less, differed from the projected form's by a median of 21%, and had the other sign for 6. In the projected form, second variation came within 10% of self-consistent runs for 56 of the 58 of those that had both."}, "notes": ["With 4d and 5d ions we have set three insulators against measurements, whose sizes are uncertain by a factor of two or three. For SrRu₂O₆ and NaOsO₃ r²SCAN gave the measured easy axis, but a smaller size, by up to about five times, or fifteen with canting left out. For (NH₄)₂ReF₆, with rubidium standing in for its ammonium, it gave about twice the size that a powder's susceptibility suggests, and the other sign.", "The anisotropy is for 0 K, and includes the dipolar energy. We haven't tested the orbital moments against measurements.", "The remaining notes are on the crystal's structure and ground state.", "Without a U, the gap in r²SCAN+rVV10 of a compound with moments on an open d shell can be several times too narrow.", "With spin–orbit coupling a gap in r²SCAN+rVV10 is usually too narrow, so it needn't be nearer the real one than the gap without.", "r²SCAN+rVV10 can choose the wrong magnetic order, or give one to a crystal that really has none."], "caution": "Some of these results are doubtful; see the notes after them.", "values": {"anisotropy_constant_MJ_per_m3": 0.0002, "anisotropy_energy_meV_per_magnetic_atom": 0.0003, "hard_axis": "[0.77 0 1]", "direction_is_clear_of_the_known_error": false, "orbital_moments_μB": {"spins along b": {"Tc": 0.047, "Cl": 0.003}, "spins along [−0.23 0 1]": {"Tc": 0.05, "Cl": 0.002}}}, "structure": {"cell": {"a": 12.446, "b": 7.162, "c": 7.478, "beta": 124.71}, "sites": [["K", "4i", 0.2526, 0, 0.7955], ["Tc", "2a", 0, 0, 0], ["I", "4i", 0.2609, 0, 0.3308], ["Cl", "8j", 0.0369, 0.233, 0.8164]], "relaxed_in": "r²SCAN+rVV10", "starting_structure": "a calculated one from the Alexandria database"}, "ground_state": {"method": "r²SCAN+rVV10", "program": "dft", "energy_above_hull_meV_per_atom": 18, "magnetic_order": "antiferromagnetic"}, "notes_on_the_results": {"notes": ["In the calculated order, spins are parallel out to 7.16 Å, and opposed in all of the Tc–Tc pairs at 7.18 Å and in all at 7.38 Å. The real crystal's pattern can be another.", "Spin–orbit coupling is added to the collinear state by second variation. In r²SCAN the spin moments within atomic spheres are Tc ±2.08, Cl ±0.05 μB. Without spin–orbit coupling, and on a rough k-mesh, the gap is about 1.8 eV.", "The easiest direction comes out as b. Spins along [−0.23 0 1] cost 0.000 meV per magnetic atom more, and along [0.77 0 1], the hardest, 2.762. The barrier between the first two is K = 0.000 MJ/m³. K is too near its error, so which direction is easier isn't settled.", "In meV per magnetic atom, the energy along [−0.23 0 1] less that along b is made of −0.0006 from spin–orbit coupling in second variation and +0.0009 from the dipolar fields between the atoms (without a sample's shape). Half the change in each element's spin–orbit energy is K −0.0013, Tc −0.0024, I +0.0039, Cl −0.0049. That splits what two elements cause together equally between them, and would add up to the first part if second order were exact. Here the shares add up to −0.0047, which is far from it, so they are at best a rough guide to which element causes the anisotropy.", "Orbital moments are means over a site's atoms, projected on orthogonalised (Löwdin) atomic orbitals, in second variation, and positive where parallel to the atom's spin.", "The elements' parts add up to far more than the first part, as second order isn't enough, so second variation may be far off a self-consistent result.", "The dipolar part is summed over the spin density of the run without spin–orbit coupling. It leaves out each atom's field on itself, taking an atom to be all the points that lie nearest to it. With touching spheres as the atoms, it would be +0.0010 meV per magnetic atom, in place of +0.0009.", "In its projected form, r²SCAN sees the spin density only along the direction that is being tested, so a tilt of the spins away from that direction has no exchange field.", "The finest k-mesh has 144 points, with a smearing of 0.05 eV. The directions are compared by their free energies at that smearing. The PAW data and the cutoff, of 528 eV, are the defaults of the DFT code."]}, "run_times": {"this_property": ["r²SCAN single point (18 atoms, 18 k-points, spin-polarised): 10 s on 8 vCPUs (Intel Xeon).", "NumPy and SciPy, dipolar sum over the spin density: 9 s on 8 vCPUs (Intel Xeon).", "r²SCAN single point with force-theorem magnetic anisotropy, continued from the converged state, 2 runs (18 atoms, 18 k-points, spin-polarised): 38 s and 1.7 min (144-point k-mesh for the non-self-consistent bands) on 8 vCPUs (Intel Xeon).", "Together these used 21 vCPU-minutes."]}}